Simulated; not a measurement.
{"property": "segregation of a dopant, solute or vacancy to a planar fault", "host": "Ru", "host_structure": "hcp", "fault": "I2 stacking fault on (0 0 0 1)", "guest": "Cd on a site of Ru", "series": ["Guests on sites of Ru at the I2 stacking fault on (0 0 0 1) in hcp Ru"], "definition": "A segregation energy is that of the cell with the guest at a site, less that with it at the reference, 11.8 Å from the fault's middle. A negative one means that the fault binds the guest.", "method": "r²SCAN in our DFT code, with plane waves and PAW, in a fixed periodic cell of 144 sites, in which the faults lie 26 Å apart and the guest 9.4 Å from its images. The learned potential PET-MAD, which knows no charge, relaxed 15 starts, with the guest or its neighbours pushed off each site. r²SCAN relaxed every atom, from each ideal site, keeping each start's symmetry. The plane waves faded out smoothly about a cutoff of 450 eV, with Gaussian smearing of 0.2 eV, and energies are taken to zero width. It was relaxed on 4×4×1 k-points, and its energy is on 7×7×2. Our DFT code's search for lower electronic states ran on each final structure, on the coarser mesh, and included magnetic ones. PBEsol and RPBE repeated the main sites as single points on r²SCAN's structures, at 360 and 360 eV. The structures were scaled by 0.996 for PBEsol and 1.011 for RPBE, which brings the pure host to that functional's own volume. As one of a random few per cent, r²SCAN's single points were repeated in VASP 6.6.1, at 520 eV and from our DFT code's moments, on the coarser mesh and with our DFT code's change to the finer one added. There is no spin–orbit coupling, and no vibration or temperature. Neighbours are listed out to 3.22 Å, or to 1.22 times the nearest one's distance if that is more.", "known_errors": "No segregation energy has been checked directly. The changes that they imply in an intrinsic fault's energy missed their check against four measured alloys of Cu and Ag, with 5 to 10% of solute: all fell, as measured, but the median error was 75% (8 mJ/m²), and the three of Cu fell too far. Wider or longer cells, or denser k-meshes, moved the energies of ten substitutional solutes in nonmagnetic elemental metals by 0.005 eV (5%) on average, and at most by 0.02. Larger cells weren't tried in compounds. A search with three times the starts and no symmetry changed one of 13 cases drawn at random, none of them an interstitial, by over 0.01 eV. That was Ni in TiN, by 0.06, which can leave its site in several directions. A metal's expansion is an estimate, corrected by the finer mesh's stress and a guessed stiffness, and can differ by 0.05 Å from its relaxed structure's.", "doubts": ["Some of these results are doubtful; see the notes after them."], "segregation_energy_on_the_site_nearest_the_fault's_middle_eV": {"r2SCAN": -0.794, "PBEsol": -0.745, "RPBE": -0.743, "r2SCAN in VASP": -0.795}, "sites": [{"height_ang": -1.11, "segregation_energy_eV": {"r2SCAN": -0.794, "PBEsol": -0.745, "RPBE": -0.743, "r2SCAN in VASP": -0.795}, "r2SCAN": {"without_the_guest": {"stacking": "cubic", "neighbours_ang": "3 Ru at 2.643, 6 Ru at 2.704, 3 Ru at 2.720", "bader_charge_e": -0.01}, "neighbours_ang": "5 Ru at 2.758, 1 Ru at 2.765, 4 Ru at 2.800, 2 Ru at 2.804", "move_off_the_site_ang": 0.07, "bader_charge_e": 0.26, "segregation_on_the_coarser_mesh_eV": -0.781}}, {"height_ang": -3.25, "segregation_energy_eV": {"r2SCAN": -0.167, "PBEsol": -0.151, "RPBE": -0.154, "r2SCAN in VASP": -0.167}, "r2SCAN": {"without_the_guest": {"stacking": "hexagonal", "neighbours_ang": "3 Ru at 2.627, 3 Ru at 2.643, 6 Ru at 2.704", "bader_charge_e": 0.01}, "neighbours_ang": "3 Ru at 2.737, 3 Ru at 2.745, 6 Ru at 2.750", "move_off_the_site_ang": 0.06, "bader_charge_e": 0.26, "segregation_on_the_coarser_mesh_eV": -0.171}}, {"height_ang": -5.36, "segregation_energy_eV": {"r2SCAN": 0.099}, "r2SCAN": {"without_the_guest": {"stacking": "hexagonal", "neighbours_ang": "3 Ru at 2.627, 3 Ru at 2.648, 6 Ru at 2.704", "bader_charge_e": 0.0}, "neighbours_ang": "3 Ru at 2.712, 3 Ru at 2.716, 6 Ru at 2.756", "move_off_the_site_ang": 0.03, "bader_charge_e": 0.26, "segregation_on_the_coarser_mesh_eV": 0.082}}, {"height_ang": -9.63, "segregation_energy_eV": {"r2SCAN": -0.055}, "r2SCAN": {"without_the_guest": {"stacking": "hexagonal", "neighbours_ang": "6 Ru at 2.643, 6 Ru at 2.704", "bader_charge_e": 0.0}, "neighbours_ang": "6 Ru at 2.722, 6 Ru at 2.756", "move_off_the_site_ang": 0.01, "bader_charge_e": 0.26, "segregation_on_the_coarser_mesh_eV": -0.06}}, {"height_ang": -11.76, "role": "the reference", "stands_at_eV": 0.0, "r2SCAN": {"without_the_guest": {"stacking": "hexagonal", "neighbours_ang": "6 Ru at 2.641, 6 Ru at 2.704", "bader_charge_e": 0.0}, "neighbours_ang": "6 Ru at 2.719, 6 Ru at 2.756", "move_off_the_site_ang": 0.0, "bader_charge_e": 0.26}}], "change_in_the_fault's_energy_for_each_percent_of_those_sites_mJ_per_m2": {"about": "It's an estimate for dilute guests spread at random, with no segregation. One part sums the energies on the 6 atomic planes of Ru nearest the fault, and is uncertain by about 8.3, from the reference alone. The other is from the fault's own stress, as each per cent changes the lattice by +0.122%, taken as alike along all axes.", "r2SCAN": -39.4, "its_parts": {"from_the_sites": -43.6}}, "relaxation_volume_at_the_reference_from_the_cell's_pressure_r2SCAN_ang3": 5.0, "clean_fault_r2SCAN": {"energy_mJ_per_m2": 661, "expansion_along_the_normal_ang": 0.08, "volume_for_each_site_ang3": 13.54}, "perfect_crystal_r2SCAN": {"space_group": "P6_3/mmc (194)", "unstrained_cell_to_which_the_indices_refer": {"a_ang": 2.704, "b_ang": 2.704, "c_ang": 4.263, "alpha": 90.0, "beta": 90.0, "gamma": 120.0}, "bulk_modulus_at_fixed_shape_and_sites_GPa": 338}, "structures_r2SCAN": {"about": "The atoms are those nearest the guest, in Å from it, with z along the fault's normal.", "cell_ang": [[8.113, -4.684, 0.0], [0.0, 9.368, 0.0], [-1.352, -0.781, 25.654]], "at_a_height_of_-1.11_ang": ["Cd 0.000 0.000 0.000", "Ru 0.012 -1.626 2.225", "Ru -1.402 0.823 2.225", "Ru -1.363 -0.787 -2.265", "Ru 0.007 1.582 -2.262", "Ru 1.374 -0.785 -2.262", "Ru 1.424 0.822 2.223", "Ru 1.386 2.430 -0.068", "Ru 2.798 -0.015 -0.068", "Ru 1.408 -2.421 -0.069", "Ru -1.393 2.430 -0.069", "Ru -1.414 -2.420 -0.068", "Ru -2.803 -0.014 -0.068", "Ru -2.668 -1.540 2.141", "Ru 2.693 -1.541 2.138", "Ru 0.011 3.103 2.138", "Ru 0.006 -3.101 -2.205", "Ru -2.683 1.556 -2.205", "Ru 2.698 1.557 -2.207", "Ru 0.005 0.003 -4.334", "Ru -1.351 -0.780 4.296", "Ru 0.004 1.567 4.295", "Ru 1.359 -0.780 4.295", "Ru -1.320 -3.881 2.163", "Ru -4.021 0.797 2.163", "Ru 1.347 -3.883 2.160", "Ru -2.689 3.108 2.160", "Ru 4.052 2.339 -0.084", "Ru -0.003 4.683 -0.083", "Ru 4.054 -2.345 -0.083"], "at_the_reference": ["Cd 0.000 0.000 0.000", "Ru 1.378 0.796 2.204", "Ru 1.375 0.794 -2.207", "Ru 0.000 -1.592 2.205", "Ru -1.379 0.796 2.205", "Ru -0.004 -1.592 -2.207", "Ru -1.380 0.793 -2.207", "Ru -1.378 -2.385 -0.003", "Ru -2.755 -0.001 -0.003", "Ru 1.380 -2.386 -0.002", "Ru -1.376 2.388 -0.002", "Ru 1.377 2.388 -0.002", "Ru 2.757 -0.001 -0.002", "Ru 2.698 -1.559 2.127", "Ru 2.693 -1.560 -2.132", "Ru -0.001 3.116 2.127", "Ru -0.005 3.112 -2.132", "Ru -2.700 -1.559 2.126", "Ru -2.703 -1.560 -2.132", "Ru 0.001 0.001 4.263", "Ru -0.003 -0.002 -4.264", "Ru 2.704 3.122 -2.144", "Ru 4.056 0.781 -2.144", "Ru -1.351 -3.908 2.140", "Ru 1.350 -3.908 2.140", "Ru -4.060 0.784 2.140", "Ru -2.709 3.123 2.140", "Ru 1.348 -3.911 -2.144", "Ru -2.713 3.122 -2.144", "Ru 0.001 -4.682 -0.002"]}, "notes_on_the_results": {"doubts": ["The two farthest sites differ by 0.055 eV, or 7% of the largest energy near the fault, so the reference is that uncertain."]}, "run_times": ["r²SCAN relaxation of the perfect crystal, in our DFT code (2 atoms): 19 s on 8 vCPUs (AMD EPYC).", "r²SCAN relaxation of a fault, with single points of it and of the perfect crystal, in our DFT code (12 atoms): 246 s on 16 vCPUs (AMD EPYC).", "a search of a guest's sites and forms on the learned potential PET-MAD (144 atoms): 43 s on 16 vCPUs (Intel Xeon).", "r²SCAN runs of the wide cell without a guest, in our DFT code, 2 runs (144 atoms): 159 to 395 s each on 16 vCPUs (AMD EPYC).", "r²SCAN relaxation and single point of a guest at one site, in our DFT code, 5 runs (144 atoms): 2,029 to 2,940 s each on 16 vCPUs (AMD EPYC).", "PBEsol search for the perfect crystal's volume, in our DFT code (2 atoms): 7 s on 8 vCPUs (AMD EPYC).", "PBEsol single points on r²SCAN's structures, in our DFT code, 3 runs (144 atoms): 744 to 866 s each on 16 vCPUs (AMD EPYC).", "RPBE search for the perfect crystal's volume, in our DFT code (2 atoms): 9 s on 8 vCPUs (AMD EPYC).", "RPBE single points on r²SCAN's structures, in our DFT code, 3 runs (144 atoms): 562 to 1,045 s each on 16 vCPUs (AMD EPYC)."]}